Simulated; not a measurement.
{"formula": "RbGaSi3O8", "space_group": "P-1", "property": "band gap under pressure", "method": {"name": "r²SCAN, from cells of slightly less and more volume with the shape and atoms relaxed, at 0 K", "program": "dft", "known_error": "In our tests of r²SCAN on nine mostly stiff crystals without moments, the gap's dE/d ln V was on average 1.0 eV from the measured one and its dE/dP 7 meV per GPa, though a soft crystal's error per GPa can be many times that."}, "notes": ["The remaining notes are on the crystal's structure and ground state.", "The gap in r²SCAN is typically 20 to 30% too narrow, by our tests."], "caution": "Some of these results are doubtful; see the notes after them.", "values": {"gap_slope_with_pressure_meV_per_GPa": null, "gap_slope_with_log_volume_eV": null, "least_direct_gap_slope_with_log_volume_eV": null, "hydrostatic_bulk_modulus_GPa": 48.7}, "structure": {"cell": {"a": 7.326, "b": 7.764, "c": 8.073, "alpha": 111.08, "beta": 105.07, "gamma": 104.37}, "sites": [["Rb", "2i", 0.1442, 0.2958, 0.287], ["Ga", "2i", 0.2106, 0.8152, 0.2032], ["Si", "2i", 0.2387, 0.197, 0.8226], ["Si", "2i", 0.3308, 0.5995, 0.8453], ["Si", "2i", 0.3509, 0.8344, 0.6059], ["O", "2i", 0.0287, 0.1444, 0.8532], ["O", "2i", 0.199, 0.649, 0.9715], ["O", "2i", 0.2446, -0.0057, 0.6748], ["O", "2i", 0.257, 0.7158, 0.3746], ["O", "2i", 0.2712, 0.3583, 0.7369], ["O", "2i", 0.2756, 0.6612, 0.6719], ["O", "2i", 0.405, 0.0635, 0.2983], ["O", "2i", 0.4239, 0.2914, 0.0321]], "relaxed_in": "r²SCAN", "starting_structure": "a guess, made by putting other elements into another crystal's structure, and relaxing or resizing it with learned potentials"}, "ground_state": {"method": "r²SCAN", "program": "dft", "energy_above_hull_meV_per_atom": 0, "band_gap_eV": 5.32, "magnetic_order": "none"}, "notes_on_the_results": {"notes": ["With 2% less and more volume (steps of 0.02 in ln V), and the shape and atoms relaxed, the pressure changes by +0.94 and −1.01 GPa, which is a bulk modulus of 48.7 GPa. Each 1% of volume changes a by 0.25%, b by 0.11% and c by 0.29%, and the angles too.", "The r²SCAN gap changes by +28 meV when squeezed and by −40 meV when stretched. Those make no single slope. The squeezed side alone gives a dE/d ln V of −1.40 eV and the stretched side −2.02, and neither counts as a result.", "The least direct gap changes by +38 meV when squeezed and by −47 meV when stretched. Those make no single slope. The squeezed side alone gives a dE/d ln V of −1.89 eV and the stretched side −2.36, and neither counts as a result."]}, "run_times": {"this_property": ["r²SCAN relaxation in a fixed cell, 11 runs (26 atoms, 120 k-points): from 24 s to 74 s (both of those: 6 steps) on 16 vCPUs, summing to 8.0 min.", "r²SCAN single point with band energies, 3 runs (26 atoms): from 11 s (36 k-points, bands at 76 k-points) to 34 s (36 k-points, bands at 36 k-points) on 16 vCPUs, summing to 61 s.", "Together these used 2.4 vCPU-hours."]}}